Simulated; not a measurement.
{"formula": "Co3Si4", "space_group": "C2/m", "property": "surface energy and work function", "of": {"face": "(2 0 -1)", "termination": "Si, with Si at 1.08 Å and Co at 1.46 Å beneath it as cut"}, "method": {"name": "r²SCAN on a slab", "program": "dft", "known_error": "In our r²SCAN tests on four faces of Fe and Ni, work functions were 0.25 to 1.0 eV too low, and Fe's mean surface energy matched measurement; other magnets' are untested."}, "notes": ["The slab was started in the crystal's magnetic order, and no other was tried at the face.", "The surface stress is rough: in our test on one face of a metal, it went from 0.8 to 1.9 N/m with the mesh and the thickness.", "The moments are sizes, for each element's outermost atoms, however deep those lie. Each is within a sphere whose radius is about 0.4 of its atom's shortest bond, so a change in that bond at the face changes the value by that alone.", "The cut breaks 18.0 Co–Si (2.27 to 2.28 Å) and 13.5 Si–Si (2.41 to 2.63 Å) bonds per nm², for the two new faces together.", "The slab is bare and stoichiometric. A learned potential (PET-OMat) chose its cut and starting positions, from which r²SCAN relaxed it. A reconstruction may have been missed, and no other thickness was tried.", "The remaining notes are on the crystal's structure and ground state.", "r²SCAN puts the magnetic metals Cr, Fe and Co too low in energy beside many of their compounds, so one that has been made can seem unstable, most of all where that element is among its competing phases."], "caution": "Some of these results are doubtful; see the notes after them.", "values": {"surface_energy_J_per_m2": 1.59, "work_function_eV": 4.73, "tensile_surface_stress_averaged_over_directions_N_per_m": 2.1, "outer_atoms_move_out_from_slab_middle_A": {"Si": -0.44}, "moment_within_spheres_of_topmost_atoms_μB": {"Co": 1.32}, "their_moment_within_spheres_in_the_crystal_μB": {"Co": 0.65}}, "structure": {"cell": {"a": 10.835, "b": 3.564, "c": 4.62, "beta": 103.82}, "sites": [["Co", "2a", 0, 0, 0], ["Co", "4i", 0.2136, 0, 0.3327], ["Si", "4i", 0.1795, 0, 0.8272], ["Si", "4i", 0.4346, 0, 0.6771]], "relaxed_in": "r²SCAN", "starting_structure": "a guess, made by putting other elements into a known structure and scaling its cell", "slab": {"atoms": 28, "thickness_A": 15.6, "surface_cell": {"a": 3.56, "b": 6.47, "gamma": 106.0}}}, "ground_state": {"method": "r²SCAN", "program": "dft", "energy_above_hull_meV_per_atom": 235, "magnetic_order": "antiferromagnetic"}, "notes_on_the_results": {"notes": ["Relaxing forms new Co–Si bonds of 2.40 Å in place of severed ones.", "It moves Si atoms by up to 2.0 Å, so the values are of a face that has rearranged, and may no longer end as it was cut.", "The remaining notes are on the crystal's structure and ground state.", "Another structure of this formula, one built by analogy with a form of Rh₃Si₄, in space group Pnma, lies 159 meV per atom below the crystal.", "DFT often gives a metal weak moments that the real one lacks, so this one's may not be real."]}, "run_times": {"this_property": ["The learned potential PET-OMat, first guess at the structure, which DFT may not use (14 atoms): 9 s on 4 vCPUs (AMD EPYC).", "The learned potential PET-OMat, screening and relaxations of candidate slabs, 4 runs (at most 96 atoms): from 52 s (1 face) to 5.5 min (15 faces) on 16 vCPUs (AMD EPYC), summing to 12 min.", "r²SCAN relaxation in a fixed cell, 5 runs (spin-polarised, cell with vacuum): from 65 s (28 atoms, 44 k-points, 6 steps) to 3.9 min (84 atoms, 16 k-points, 9 steps) on 16 vCPUs (AMD EPYC), summing to 15 min.", "r²SCAN single point, 8 runs: from 62 s (14 atoms, 1,296 k-points, spin-polarised) to 3.2 min (28 atoms, 144 k-points, spin-polarised, cell with vacuum) on 16 vCPUs (AMD EPYC), summing to 15 min.", "Together these used 11 vCPU-hours.", "These runs were for 4 cuts of its faces together."]}}